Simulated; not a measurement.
{"formula": "La3Te2S", "space_group": "C2/m", "property": "band gap", "method": {"name": "HSE06, without phonons or spin–orbit coupling, but for the values that name the coupling", "program": "dft", "known_error": "In our tests HSE06 closed several narrow gaps, of up to 0.3 eV, and an optical one of 0.75 eV. A zero can also be false where the real crystal has a lower symmetry."}, "notes": ["The calculation keeps the crystal's symmetry, so it could miss a gap that needs orbitals or charges to order, or atoms to pair."], "structure": {"cell": {"a": 7.638, "b": 13.223, "c": 7.753, "beta": 109.18}, "sites": [["La", "4i", 0.2178, 0, 0.7161], ["La", "8j", 0.2485, 0.1766, 0.2783], ["Te", "2a", 0, 0, 0], ["Te", "2d", 0, 0.5, 0.5], ["Te", "4g", 0, 0.3408, 0], ["S", "4h", 0, 0.1682, 0.5]], "relaxed_in": "r²SCAN+rVV10", "starting_structure": "a calculated one from the Alexandria database"}, "values": {"band_gap_eV": 0.0, "band_gap_with_spin_orbit_eV": 0.0}, "ground_state": {"method": "r²SCAN+rVV10", "program": "dft", "energy_above_hull_meV_per_atom": 24, "band_gap_eV": 0.0, "band_gap_with_spin_orbit_eV": 0.0, "magnetic_order": "none"}, "notes_on_the_results": {"notes": ["When HSE06 is made self-consistent with spin–orbit coupling, there is still no gap."]}, "run_times": {"this_property": ["HSE06 single point with band energies (12 atoms, 36 k-points, bands at 10 k-points): 61 s on 16 vCPUs (Intel Xeon).", "r²SCAN+SOC single point with band energies (12 atoms, 84 k-points, with a search for the band edges over many further k-points): 95 s on 16 vCPUs (Intel Xeon).", "HSE06+SOC single point with band energies (12 atoms, 36 k-points, bands at 3 k-points): 6.4 min on 32 vCPUs (Intel Xeon).", "r²SCAN single point (12 atoms, 3×3×3 k-mesh): 12 s on 4 vCPUs (Intel Xeon).", "r²SCAN single point (12 atoms, 256 k-points): 28 s on 16 vCPUs (Intel Xeon).", "r²SCAN single point with band energies (12 atoms, 5×5×5 k-mesh, bands at 189 k-points): 28 s on 16 vCPUs (Intel Xeon).", "Together these used 4.4 vCPU-hours."]}}